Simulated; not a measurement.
{"formula": "PbBr2", "space_group": "Pnma", "property": "relaxed structure and ground state", "method": {"name": "r²SCAN+D3", "program": "dft", "in_general": "The crystal is relaxed with density functional theory in a plane-wave PAW code, using r²SCAN+D3, with spin. That is r²SCAN, a meta-GGA functional, with the D3(BJ) correction for dispersion forces. DFT starts from a learned potential's guess (PET-MAD or PET-OMat) where that lies near the starting structure, and from the starting structure too where the guess goes far. A few collinear magnetic orders are tried wherever a moment survives, and the relaxation keeps the starting symmetry unless such an order lowers it. All this is at 0 K, for perfectly ordered crystals, without zero-point energy, spin–orbit coupling or a Hubbard U. D3 adds an attraction between pairs of atoms, whose strength goes by their elements and their numbers of neighbours. It is used with Becke–Johnson damping and without its three-body term. D4 has one, but its pair terms differ too, since they depend on charges and have other fitted numbers. In the binding between layers, chains or molecules, that difference outweighed the triples in about half of 38 crystals that we compared. For some elements the pairs' strength can change abruptly with the number of neighbours, which put steps of up to 75 meV per atom in the energies of their measured crystals as we scaled the cells. Such steps turned up with Cr, Mn, Fe, Co, Ni, Ge, Mo, Tc, Ru, Pd, In, Sn, W, Re, Tl and Pb, though seldom with some of them.", "caveats": ["Spin–orbit coupling, which is left out, may narrow this gap. In our tests on 186 insulators with lead, pooled over methods from PBE and r²SCAN to hybrids and G₀W₀, it took 0.3 eV off the gap in the median, and up to 1.4."]}, "notes": ["The dispersion term of r²SCAN+D3 can change abruptly with an atom's number of neighbours. As we scaled measured crystals' cells, this put steps of up to 6 meV per atom in the energies of some with Pb. We didn't check this crystal or its elements' references for such a step. One could make its cell and energy wrong."], "structure": {"cell": {"a": 8.043, "b": 4.728, "c": 9.631}, "sites": [["Pb", "4c", 0.2338, 0.25, 0.0868], ["Br", "4c", 0.0157, 0.25, 0.8397], ["Br", "4c", 0.1417, 0.25, 0.4194]], "relaxed_in": "r²SCAN+D3", "starting_structure": "a measured one from the Crystallography Open Database", "before_relaxation": {"space_group": "Pnma", "cell": {"a": 8.068, "b": 4.767, "c": 9.466}, "sites": [["Pb", "4c", 0.235, 0.25, 0.087], ["Br", "4c", 0.02, 0.25, 0.83], ["Br", "4c", 0.14, 0.25, 0.43]]}}, "values": {"volume_Å3_per_atom": 30.52, "density_g_per_cm3": 6.66, "formation_energy_eV_per_atom": -1.061, "band_gap_eV": 3.57, "least_direct_gap_eV": 3.69, "magnetic_order": "none"}, "measured": ["Measured at an unlisted temperature: a = 8.068 Å, b = 4.767 Å and c = 9.466 Å (Wyckoff, Crystal Structures, volume 1, 1963; COD 9009196). The relaxed volume is 0.6% larger. In the measured cell, the relaxed fractional coordinates put every atom within 0.11 Å of its measured place."], "notes_on_the_results": {"notes": ["Relaxed PbBr₂: space group Pnma, 12 atoms in the primitive cell, 30.52 Å³ per atom, 6.66 g/cm³", "Neighbours: Pb has 7 Br at 2.96 to 3.29 Å. Br1 has 3 Pb (1 at 2.96 and 2 at 3.18 Å). Br2 has 4 Pb (2 at 3.03, 1 at 3.28 and 1 at 3.29 Å).", "Formation energy: −1.061 eV per atom, from fcc Pb (space group Fm-3m) and solid Br₂ (space group Cmce).", "Magnetism: no moments survive from a start with parallel spins.", "Band gap (r²SCAN+D3): 3.57 eV, indirect, from a point near k = (0.4, 0.44, 0.04) to a point near k = (0.38, 0, 0.44). The least direct gap is 3.69 eV, at a point near k = (0.37, 0, 0.37). Spin–orbit coupling, which is left out, may narrow this gap. In our tests on 186 insulators with lead, pooled over methods from PBE and r²SCAN to hybrids and G₀W₀, it took 0.3 eV off the gap in the median, and up to 1.4. Here k is in the reciprocal axes of the conventional cell."]}, "run_times": {"this_calculation": ["r²SCAN+D3 single point (12 atoms, 45 k-points, spin-polarised): 29 s on 4 vCPUs (AMD EPYC).", "r²SCAN+D3 relaxation (12 atoms, 45 k-points, 7 steps): 76 s on 4 vCPUs (Intel Xeon).", "r²SCAN+D3 relaxation (12 atoms, 108 k-points, 2 steps): 7 s on 16 vCPUs (AMD EPYC).", "r²SCAN+D3 single point with band energies, 3 runs (12 atoms, 45 k-points): from 6 s (bands at 61 k-points) to 14 s (bands at 68 k-points) on 16 vCPUs, summing to 29 s.", "r²SCAN+D3 single point with band energies (12 atoms, 45 k-points, bands at 10 k-points): 6 s on 4 vCPUs (AMD EPYC).", "s-dftd3, D3 dispersion energies at several volumes (12 atoms): 1 s on 4 vCPUs (AMD EPYC).", "Together these used 17 vCPU-minutes."]}}